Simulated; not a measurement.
{"formula": "SrAg3Ti4O12", "space_group": "Im-3", "property": "effective masses", "method": {"name": "r²SCAN without spin–orbit coupling or phonons, as the bare bands' conductivity masses, averaged over each edge's carriers at 300 K", "program": "The DFT code and BoltzTraP2 26.3.1", "known_error": "We have no test on magnets, whose masses depend strongly on the functional."}, "notes": ["The distance to the next band is the least at one k-point, among the states within 0.1 eV of the edge.", "The moments are held in their order, which a real crystal may have lost at 300 K. Another order, even of nearly the same energy, can halve or double a heavy mass.", "The remaining notes are on the crystal's structure and ground state.", "r²SCAN can choose the wrong magnetic order, or give one to a crystal that really has none."], "caution": "Some of these results are doubtful; see the notes after them.", "values": {"electron_mass_mₑ": 1.6, "electron_density_of_states_mass_mₑ": 4.6, "effective_density_of_conduction_states_at_300_K_per_cm3": 2.5e+20, "distance_to_the_next_conduction_band_of_its_spin_eV": 0.05, "hole_mass_mₑ": 2.5, "hole_density_of_states_mass_mₑ": 6.2, "effective_density_of_valence_states_at_300_K_per_cm3": 3.8e+20, "distance_to_the_next_valence_band_of_its_spin_eV": 0.0}, "structure": {"cell": {"a": 7.615}, "sites": [["Ag", "6b", 0, 0.5, 0.5], ["Sr", "2a", 0, 0, 0], ["Ti", "8c", 0.25, 0.25, 0.25], ["O", "24g", 0, 0.1943, 0.2906]], "relaxed_in": "r²SCAN", "starting_structure": "a calculated one from the Open Quantum Materials Database"}, "ground_state": {"method": "r²SCAN", "program": "dft", "energy_above_hull_meV_per_atom": 26, "magnetic_order": "antiferromagnetic"}, "notes_on_the_results": {"notes": ["Three bands of one spin meet at the valence top, to within 5 meV.", "The gap of these bands, 0.42 eV, is well under HSE06's, 1.68, so their edges may be other states than the real ones, or have other shapes.", "The magnetic cell is twice as large as the crystal's primitive cell. That folds the bands, so the next band can be the same one, brought from another wavevector.", "The remaining notes are on the crystal's structure and ground state.", "Without a U, the gap in r²SCAN of a compound with moments on an open d shell can be several times too narrow."]}, "run_times": {"this_property": ["r²SCAN single point with band energies, 8 runs (40 atoms, 256 k-points, spin-polarised): from 26 s (bands at 15 k-points) to 2.6 min (bands at 247 k-points) on 16 vCPUs (AMD EPYC), summing to 12 min.", "BoltzTraP2, band interpolation and Boltzmann transport (40 atoms, 12 bands, 322 irreducible k-points): 11 s on 4 vCPUs (AMD EPYC).", "Together these used 3.3 vCPU-hours."]}}